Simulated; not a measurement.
{"formula": "TiTa2Rh9", "space_group": "P4/mmm", "property": "plasma frequency and Fermi velocity", "method": {"name": "r²SCAN", "program": "The DFT code and BoltzTraP2 26.3.1", "known_error": "In our tests on 28 metals, its plasma frequencies missed the measured ones by 13% in the median and were mostly too high, most of all in the magnets Fe and FeSn, at 1.7 and 2.6 times the measured."}, "notes": ["BoltzTraP2 interpolated the bands from 767 irreducible k-points. The sums over the Fermi surface are at 300 K, without spin–orbit coupling. The plasma frequency is Drude's, unscreened. All electrons are taken to have one mean free path λ, which isn't calculated. Correlations that make electrons heavier are left out."], "values": {"plasma_frequency_eV": 5.36, "rms_fermi_velocity_1e5_m_per_s": 5.51, "resistivity_times_mean_free_path_1e-16_ohm_m2": 9.9, "lowest_plasma_frequency_eV": 5.09, "highest_plasma_frequency_eV": 5.49, "resistivity_times_mean_free_path_along_best_axis_1e-16_ohm_m2": 9.24, "resistivity_times_mean_free_path_along_worst_axis_1e-16_ohm_m2": 11.6}, "structure": {"cell": {"a": 3.852, "c": 11.542}, "sites": [["Ti", "1a", 0, 0, 0], ["Ta", "2g", 0, 0, 0.3307], ["Rh", "1c", 0.5, 0.5, 0], ["Rh", "2e", 0, 0.5, 0.5], ["Rh", "2h", 0.5, 0.5, 0.333], ["Rh", "4i", 0, 0.5, 0.1654]], "relaxed_in": "r²SCAN", "starting_structure": "a calculated one from the Alexandria database"}, "ground_state": {"method": "r²SCAN", "program": "dft", "energy_above_hull_meV_per_atom": 2, "magnetic_order": "none"}, "notes_on_the_results": {"notes": ["The plasma frequency is 5.49 eV in the ab plane and 5.09 along c, with a root mean square of 5.36. On their own k-mesh, these sums have 0.52 states per eV and atom at the Fermi level.", "The resistivity times λ is 9.24 × 10⁻¹⁶ Ω m² in the ab plane and 11.6 along c, with a harmonic mean of 9.90."]}, "run_times": {"this_property": ["r²SCAN single point with band energies (12 atoms, 256 k-points, bands at 56 k-points): 18 s on 4 vCPUs (AMD EPYC).", "r²SCAN single point with band energies, 6 runs (12 atoms, 256 k-points): from 5 s (bands at 126 k-points) to 53 s (bands at 320 k-points) on 16 vCPUs, summing to 2.4 min.", "BoltzTraP2, band interpolation and Boltzmann transport, 4 runs (12 atoms, 14 bands): from 4 s (56 irreducible k-points) to 15 s (767 irreducible k-points) on 4 vCPUs (AMD EPYC), summing to 38 s.", "Together these used 42 vCPU-minutes."]}}